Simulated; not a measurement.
{"formula": "GaSb3Se6", "space_group": "Cmc2_1", "property": "effective masses", "method": {"name": "r²SCAN+rVV10 without spin–orbit coupling or phonons, as the bare bands' conductivity masses, averaged over each edge's carriers at 300 K", "program": "The DFT code and BoltzTraP2 26.3.1", "known_error": "In our tests against HSE06 with spin–orbit coupling, r²SCAN's mean masses were 8% off for the electrons of 12 semiconductors and 13% off for the holes of nine, which were mostly too light."}, "notes": ["The layers lie in the ac plane.", "A carrier's mass is the harmonic mean over directions.", "The distance to the next band is the least at one k-point, among the states within 0.1 eV of the edge.", "Spin–orbit coupling on its heavy atoms can change the masses markedly.", "Coordinates of k are in the reciprocal axes of the conventional cell.", "The remaining notes are on the crystal's structure and ground state.", "Without spin–orbit coupling, a narrow gap in r²SCAN+rVV10 of a compound of Sb, Te, Hg or Tl can be too wide as well as too narrow."], "values": {"electron_mass_mₑ": 0.82, "electron_masses_by_direction_mₑ": {"along a": 0.46, "along b": 1.2, "along c": 1.6}, "electron_mass_within_layers_mₑ": 0.72, "electron_density_of_states_mass_mₑ": 1.5, "effective_density_of_conduction_states_at_300_K_per_cm3": 4.4e+19, "conduction_bottom_at": "near k = (0, 0, 0.13)", "distance_to_the_next_conduction_band_eV": 0.18, "hole_mass_mₑ": 1.1, "hole_masses_by_direction_mₑ": {"along c": 0.53, "along a": 2.2, "along b": 3.6}, "hole_mass_within_layers_mₑ": 0.86, "hole_density_of_states_mass_mₑ": 1.7, "effective_density_of_valence_states_at_300_K_per_cm3": 5.6e+19, "valence_top_at": "zone-boundary point k = (0, 1, 0)", "distance_to_the_next_valence_band_eV": 0.06}, "structure": {"cell": {"a": 11.62, "b": 14.452, "c": 6.883}, "sites": [["Ga", "4a", 0, 0.2196, 0], ["Sb", "4a", 0, 0.3778, 0.4653], ["Sb", "8b", 0.183, 0.1179, 0.3531], ["Se", "4a", 0, 0.0589, 0.1141], ["Se", "4a", 0, 0.2196, 0.6533], ["Se", "8b", 0.1601, 0.4689, 0.6633], ["Se", "8b", 0.171, 0.2765, 0.1615]], "relaxed_in": "r²SCAN+rVV10", "starting_structure": "a calculated one from the Alexandria database"}, "ground_state": {"method": "r²SCAN+rVV10", "program": "dft", "energy_above_hull_meV_per_atom": 91, "magnetic_order": "none"}, "run_times": {"this_property": ["r²SCAN+rVV10 single point with band energies, 6 runs (20 atoms, 16 k-points): from 32 s (bands at 24 k-points) to 2.6 min (bands at 320 k-points) on 16 vCPUs (Intel Xeon), summing to 10 min.", "BoltzTraP2, band interpolation and Boltzmann transport (20 atoms, 8 bands, 569 irreducible k-points): 8 s on 4 vCPUs (Intel Xeon).", "Together these used 2.7 vCPU-hours."]}}